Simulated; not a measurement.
{"material": "amorphous P₀.₇Y₀.₃O₁.₆N₀.₄ on GaN", "family": "amorphous insulators on GaN and silicon carbide", "design": {"channel": "GaN", "host": "P", "guest": "Y", "share": 0.3, "nitrogen": 0.2}, "what": "one periodic stack of amorphous P₀.₇Y₀.₃O₁.₆N₀.₄ and GaN(0001), with two interfaces", "formula": "Ga120Y12H18N138O70P28", "method": "Quenched from the melt with the learned potential PET-MAD, and partly relaxed in r²SCAN with the channel's inner planes held. The barriers use this stack's line-up, HSE06 edges for the channel, and dielectric-dependent PBE0 edges for the vibrating glass. The channel is two mirrored halves, whose backs are capped with hydrogen and face each other across a gap.", "check_against_measurements": {"summary": "Barriers for holes were compared with 18 photoemission values from three groups, mostly of simple oxides on GaN. A change of insulator within one group's values was 0.63 eV off, against 1.03 eV for predicting no change, but among the metal oxides alone it was hardly better than predicting no change. Barriers for electrons failed the same check (1.6 eV off, no better than no change), and oxynitrides, the interface's own dipole and the other properties are unchecked.", "properties": {"barrier for holes": {"bar": "missed, with an error in a change of 0.63 eV, where 0.5 was allowed and predicting no change gives 1.03", "least_change_taken_as_resolved": "0.65 eV"}}, "failed": {"barrier for electrons": "an error in a change of 1.63 eV, against a bar of 0.50 and 1.60 for predicting no change"}}, "known_limit": "Against 12 measured cases on GaN and SiC, ten of this method's conduction edges were within about 0.8 eV, as often high as low. MgO's was about 3 eV too low, and that of an oxide of Al and Ti 1.5 eV too high. So a change in the barrier for electrons between insulators was no better than predicting none.", "caveats": ["By our own rule, a cell is partly crystallised if its cations' strongest Bragg peak is over half a perfect crystal's. Glassy ones have 0.15 to 0.4 of it, and some lie between.", "The hybrid's gaps of these glasses can miss those of real films by about 2 eV either way. Silica's is 9.9 eV against a measured 8.9 (Afanas'ev and Stesmans, 2000), and MgO's barriers on GaN are 2.3 eV for holes and 0.1 for electrons, against a measured 1.2 and 2.8 (Supardan and colleagues, 2019)."], "quench_ps": 13.8, "partly_crystallised": false, "strongest_bragg_peak_of_the_cations": 0.237, "barriers_ev": {"electrons": 3.223, "holes": 1.088}, "r2scan_gap_at_one_k_point_ev": 1.31, "largest_force_left_ev_angstrom": 0.105, "structure_from_learned_potential": {"lattice_angstrom": [[9.567, 5.524, 0.0], [-9.567, 5.524, 0.0], [0.0, 0.0, 48.594]], "sites_fractional": [["Ga", 0.0094, 0.5, 0.5788], ["Ga", 0.1665, 0.837, 0.5757], ["Ga", 0.0078, 0.0151, 0.5798], ["Ga", 0.1517, 0.3119, 0.5779], ["Ga", 0.3367, 0.6654, 0.5766], ["Ga", 0.3363, 0.1735, 0.5759], ["Ga", 0.5007, 0.5015, 0.5775], ["Ga", 0.6719, 0.8365, 0.5787], ["Ga", 0.5018, 0.0022, 0.5762], ["Ga", 0.6732, 0.3371, 0.5758], ["Ga", 0.8367, 0.6649, 0.5749], ["Ga", 0.8297, 0.1664, 0.5766], ["N", 0.1716, 0.6706, 0.5651], ["N", 0.3351, 0.0028, 0.5648], ["N", 0.1715, 0.1639, 0.5609], ["N", 0.3252, 0.4905, 0.5658], ["N", 0.5022, 0.8342, 0.5644], ["N", 0.5065, 0.3391, 0.5642], ["N", 0.6701, 0.6683, 0.5642], ["N", 0.8354, 0.002, 0.5652], ["N", 0.6662, 0.166, 0.5625], ["N", 0.8433, 0.5022, 0.5636], ["N", 0.0005, 0.8394, 0.5641], ["N", 0.9969, 0.3305, 0.5641], ["Ga", 0.167, 0.6667, 0.5241], ["Ga", 0.3336, 0.0009, 0.5239], ["Ga", 0.1666, 0.1659, 0.5226], ["Ga", 0.3316, 0.4974, 0.5247], ["Ga", 0.5008, 0.8337, 0.524], ["Ga", 0.5008, 0.3343, 0.5239], ["Ga", 0.6671, 0.6672, 0.524], ["Ga", 0.8342, 1.0, 0.5246], ["Ga", 0.667, 0.1665, 0.5231], ["Ga", 0.835, 0.5, 0.5237], ["Ga", 0.0, 0.8354, 0.524], ["Ga", 0.9997, 0.3329, 0.524], ["N", 0.0, 0.5, 0.5108], ["N", 0.1667, 0.8333, 0.5108], ["N", 0.0, 0.0, 0.5108], ["N", 0.1667, 0.3333, 0.5108], ["N", 0.3333, 0.6667, 0.5108], ["N", 0.3333, 0.1667, 0.5108], ["N", 0.5, 0.5, 0.5108], ["N", 0.6667, 0.8333, 0.5108], ["N", 0.5, 0.0, 0.5108], ["N", 0.6667, 0.3333, 0.5108], ["N", 0.8333, 0.6667, 0.5108], ["N", 0.8333, 0.1667, 0.5108], ["Ga", 0.0, 0.5, 0.4705], ["Ga", 0.1667, 0.8333, 0.4705], ["Ga", 0.0, 0.0, 0.4705], ["Ga", 0.1667, 0.3333, 0.4705], ["Ga", 0.3333, 0.6667, 0.4705], ["Ga", 0.3333, 0.1667, 0.4705], ["Ga", 0.5, 0.5, 0.4705], ["Ga", 0.6667, 0.8333, 0.4705], ["Ga", 0.5, 0.0, 0.4705], ["Ga", 0.6667, 0.3333, 0.4705], ["Ga", 0.8333, 0.6667, 0.4705], ["Ga", 0.8333, 0.1667, 0.4705], ["N", 0.1667, 0.6667, 0.4573], ["N", 0.3333, 1.0, 0.4573], ["N", 0.1667, 0.1667, 0.4573], ["N", 0.3333, 0.5, 0.4573], ["N", 0.5, 0.8333, 0.4573], ["N", 0.5, 0.3333, 0.4573], ["N", 0.6667, 0.6667, 0.4573], ["N", 0.8333, 1.0, 0.4573], ["N", 0.6667, 0.1667, 0.4573], ["N", 0.8333, 0.5, 0.4573], ["N", 0.0, 0.8333, 0.4573], ["N", 1.0, 0.3333, 0.4573], ["Ga", 0.1667, 0.6667, 0.417], ["Ga", 0.3333, 1.0, 0.417], ["Ga", 0.1667, 0.1667, 0.417], ["Ga", 0.3333, 0.5, 0.417], ["Ga", 0.5, 0.8333, 0.417], ["Ga", 0.5, 0.3333, 0.417], ["Ga", 0.6667, 0.6667, 0.417], ["Ga", 0.8333, 1.0, 0.417], ["Ga", 0.6667, 0.1667, 0.417], ["Ga", 0.8333, 0.5, 0.417], ["Ga", 0.0, 0.8333, 0.417], ["Ga", 1.0, 0.3333, 0.417], ["N", 0.0, 0.5, 0.4039], ["N", 0.1667, 0.8333, 0.4039], ["N", 0.0, 0.0, 0.4039], ["N", 0.1667, 0.3333, 0.4039], ["N", 0.3333, 0.6667, 0.4039], ["N", 0.3333, 0.1667, 0.4039], ["N", 0.5, 0.5, 0.4039], ["N", 0.6667, 0.8333, 0.4039], ["N", 0.5, 0.0, 0.4039], ["N", 0.6667, 0.3333, 0.4039], ["N", 0.8333, 0.6667, 0.4039], ["N", 0.8333, 0.1667, 0.4039], ["Ga", 0.0, 0.5, 0.3636], ["Ga", 0.1667, 0.8333, 0.3636], ["Ga", 0.0, 0.0, 0.3636], ["Ga", 0.1667, 0.3333, 0.3636], ["Ga", 0.3333, 0.6667, 0.3636], ["Ga", 0.3333, 0.1667, 0.3636], ["Ga", 0.5, 0.5, 0.3636], ["Ga", 0.6667, 0.8333, 0.3636], ["Ga", 0.5, 0.0, 0.3636], ["Ga", 0.6667, 0.3333, 0.3636], ["Ga", 0.8333, 0.6667, 0.3636], ["Ga", 0.8333, 0.1667, 0.3636], ["N", 0.1667, 0.6667, 0.3504], ["N", 0.3333, 1.0, 0.3504], ["N", 0.1667, 0.1667, 0.3504], ["N", 0.3333, 0.5, 0.3504], ["N", 0.5, 0.8333, 0.3504], ["N", 0.5, 0.3333, 0.3504], ["N", 0.6667, 0.6667, 0.3504], ["N", 0.8333, 1.0, 0.3504], ["N", 0.6667, 0.1667, 0.3504], ["N", 0.8333, 0.5, 0.3504], ["N", 0.0, 0.8333, 0.3504], ["N", 1.0, 0.3333, 0.3504], ["H", 0.3333, 1.0, 0.3294], ["H", 0.1667, 0.1667, 0.3294], ["H", 0.3333, 0.5, 0.3294], ["H", 0.5, 0.8333, 0.3294], ["H", 0.6667, 0.6667, 0.3294], ["H", 0.6667, 0.1667, 0.3294], ["H", 0.8333, 0.5, 0.3294], ["H", 0.0, 0.8333, 0.3294], ["H", 1.0, 0.3333, 0.3294], ["Ga", 0.0068, 0.5078, 0.9981], ["Ga", 0.1637, 0.8341, 0.0013], ["Ga", 0.0002, 0.9947, 0.9987], ["Ga", 0.1649, 0.3278, 0.9995], ["Ga", 0.3339, 0.6727, 0.0017], ["Ga", 0.331, 0.1663, 0.0019], ["Ga", 0.5082, 0.5016, 0.0006], ["Ga", 0.6613, 0.8295, 0.0001], ["Ga", 0.498, 0.9981, 0.0022], ["Ga", 0.6634, 0.3337, 0.0029], ["Ga", 0.8365, 0.6753, 0.9971], ["Ga", 0.8286, 0.1695, 0.999], ["N", 0.1661, 0.6677, 0.0148], ["N", 0.3328, 0.0006, 0.0134], ["N", 0.1634, 0.1646, 0.0143], ["N", 0.3351, 0.4995, 0.0105], ["N", 0.5014, 0.836, 0.0151], ["N", 0.4971, 0.3319, 0.0146], ["N", 0.6688, 0.669, 0.0136], ["N", 0.8323, 0.0016, 0.01], ["N", 0.6653, 0.1678, 0.0145], ["N", 0.8349, 0.5023, 0.0107], ["N", 0.0006, 0.8352, 0.015], ["N", 0.9997, 0.3353, 0.0108], ["Ga", 0.1663, 0.6669, 0.054], ["Ga", 0.3327, 0.9996, 0.0537], ["Ga", 0.1655, 0.1656, 0.0538], ["Ga", 0.3337, 0.4996, 0.0528], ["Ga", 0.5006, 0.8337, 0.0544], ["Ga", 0.4993, 0.3331, 0.0544], ["Ga", 0.6681, 0.6675, 0.0533], ["Ga", 0.8338, 0.0, 0.0523], ["Ga", 0.6668, 0.1666, 0.0542], ["Ga", 0.835, 0.5022, 0.0525], ["Ga", 0.9999, 0.8337, 0.0538], ["Ga", 0.0, 0.3341, 0.0525], ["N", 0.0, 0.5, 0.0666], ["N", 0.1667, 0.8333, 0.0666], ["N", 0.0, 0.0, 0.0666], ["N", 0.1667, 0.3333, 0.0666], ["N", 0.3333, 0.6667, 0.0666], ["N", 0.3333, 0.1667, 0.0666], ["N", 0.5, 0.5, 0.0666], ["N", 0.6667, 0.8333, 0.0666], ["N", 0.5, 0.0, 0.0666], ["N", 0.6667, 0.3333, 0.0666], ["N", 0.8333, 0.6667, 0.0666], ["N", 0.8333, 0.1667, 0.0666], ["Ga", 0.0, 0.5, 0.1069], ["Ga", 0.1667, 0.8333, 0.1069], ["Ga", 0.0, 0.0, 0.1069], ["Ga", 0.1667, 0.3333, 0.1069], ["Ga", 0.3333, 0.6667, 0.1069], ["Ga", 0.3333, 0.1667, 0.1069], ["Ga", 0.5, 0.5, 0.1069], ["Ga", 0.6667, 0.8333, 0.1069], ["Ga", 0.5, 0.0, 0.1069], ["Ga", 0.6667, 0.3333, 0.1069], ["Ga", 0.8333, 0.6667, 0.1069], ["Ga", 0.8333, 0.1667, 0.1069], ["N", 0.1667, 0.6667, 0.1201], ["N", 0.3333, 1.0, 0.1201], ["N", 0.1667, 0.1667, 0.1201], ["N", 0.3333, 0.5, 0.1201], ["N", 0.5, 0.8333, 0.1201], ["N", 0.5, 0.3333, 0.1201], ["N", 0.6667, 0.6667, 0.1201], ["N", 0.8333, 1.0, 0.1201], ["N", 0.6667, 0.1667, 0.1201], ["N", 0.8333, 0.5, 0.1201], ["N", 0.0, 0.8333, 0.1201], ["N", 1.0, 0.3333, 0.1201], ["Ga", 0.1667, 0.6667, 0.1603], ["Ga", 0.3333, 1.0, 0.1603], ["Ga", 0.1667, 0.1667, 0.1603], ["Ga", 0.3333, 0.5, 0.1603], ["Ga", 0.5, 0.8333, 0.1603], ["Ga", 0.5, 0.3333, 0.1603], ["Ga", 0.6667, 0.6667, 0.1603], ["Ga", 0.8333, 1.0, 0.1603], ["Ga", 0.6667, 0.1667, 0.1603], ["Ga", 0.8333, 0.5, 0.1603], ["Ga", 0.0, 0.8333, 0.1603], ["Ga", 1.0, 0.3333, 0.1603], ["N", 0.0, 0.5, 0.1735], ["N", 0.1667, 0.8333, 0.1735], ["N", 0.0, 0.0, 0.1735], ["N", 0.1667, 0.3333, 0.1735], ["N", 0.3333, 0.6667, 0.1735], ["N", 0.3333, 0.1667, 0.1735], ["N", 0.5, 0.5, 0.1735], ["N", 0.6667, 0.8333, 0.1735], ["N", 0.5, 0.0, 0.1735], ["N", 0.6667, 0.3333, 0.1735], ["N", 0.8333, 0.6667, 0.1735], ["N", 0.8333, 0.1667, 0.1735], ["Ga", 0.0, 0.5, 0.2138], ["Ga", 0.1667, 0.8333, 0.2138], ["Ga", 0.0, 0.0, 0.2138], ["Ga", 0.1667, 0.3333, 0.2138], ["Ga", 0.3333, 0.6667, 0.2138], ["Ga", 0.3333, 0.1667, 0.2138], ["Ga", 0.5, 0.5, 0.2138], ["Ga", 0.6667, 0.8333, 0.2138], ["Ga", 0.5, 0.0, 0.2138], ["Ga", 0.6667, 0.3333, 0.2138], ["Ga", 0.8333, 0.6667, 0.2138], ["Ga", 0.8333, 0.1667, 0.2138], ["N", 0.1667, 0.6667, 0.227], ["N", 0.3333, 1.0, 0.227], ["N", 0.1667, 0.1667, 0.227], ["N", 0.3333, 0.5, 0.227], ["N", 0.5, 0.8333, 0.227], ["N", 0.5, 0.3333, 0.227], ["N", 0.6667, 0.6667, 0.227], ["N", 0.8333, 1.0, 0.227], ["N", 0.6667, 0.1667, 0.227], ["N", 0.8333, 0.5, 0.227], ["N", 0.0, 0.8333, 0.227], ["N", 1.0, 0.3333, 0.227], ["H", 0.3333, 1.0, 0.2479], ["H", 0.1667, 0.1667, 0.2479], ["H", 0.3333, 0.5, 0.2479], ["H", 0.5, 0.8333, 0.2479], ["H", 0.6667, 0.6667, 0.2479], ["H", 0.6667, 0.1667, 0.2479], ["H", 0.8333, 0.5, 0.2479], ["H", 0.0, 0.8333, 0.2479], ["H", 1.0, 0.3333, 0.2479], ["Y", 0.2241, 0.5318, 0.6497], ["O", 0.3084, 0.6798, 0.7811], ["Y", 0.0285, 0.8061, 0.8697], ["N", 0.951, 0.0579, 0.8022], ["O", 0.4911, 0.6645, 0.6569], ["N", 0.8797, 0.5635, 0.6833], ["Y", 0.8401, 0.0089, 0.643], ["Y", 0.7999, 0.4263, 0.891], ["O", 0.5585, 0.7419, 0.7467], ["O", 0.5575, 0.6073, 0.8767], ["O", 0.322, 0.1899, 0.9636], ["N", 0.6752, 0.196, 0.6573], ["O", 0.5875, 0.0923, 0.7042], ["O", 0.194, 0.1836, 0.9198], ["O", 0.2161, 0.0312, 0.7377], ["P", 0.6988, 0.6675, 0.8635], ["N", 0.1961, 0.321, 0.7913], ["O", 0.7668, 0.823, 0.8576], ["Y", 0.881, 0.4425, 0.6428], ["O", 0.0196, 0.5887, 0.784], ["O", 0.421, 0.5852, 0.9377], ["P", 0.2578, 0.4063, 0.7136], ["N", 0.8021, 0.801, 0.7999], ["O", 0.1432, 0.2681, 0.9621], ["O", 0.0272, 0.8366, 0.9172], ["N", 0.218, 0.7221, 0.9191], ["N", 0.0888, 0.3472, 0.7176], ["P", 0.989, 0.7963, 0.6246], ["Y", 0.9895, 0.453, 0.7475], ["P", 0.4673, 0.7356, 0.9457], ["O", 0.8372, 0.2025, 0.7052], ["P", 0.7559, 0.4976, 0.7058], ["O", 0.7639, 0.4757, 0.9325], ["N", 0.6985, 0.3262, 0.6133], ["Y", 0.3757, 0.4701, 0.8993], ["P", 0.578, 0.8858, 0.7551], ["O", 0.9344, 0.8945, 0.6171], ["N", 0.6551, 0.8317, 0.6179], ["P", 0.6661, 0.6559, 0.8066], ["O", 0.504, 0.8306, 0.9208], ["O", 0.6441, 0.3441, 0.6943], ["O", 0.3243, 0.2216, 0.612], ["O", 0.3395, 0.4672, 0.7398], ["P", 0.197, 0.2076, 0.6287], ["Y", 0.3885, 0.5291, 0.7819], ["O", 0.9933, 0.1311, 0.6821], ["N", 0.9302, 0.2691, 0.7834], ["O", 0.6088, 0.2833, 0.9625], ["O", 0.0207, 0.5831, 0.8843], ["O", 0.1362, 0.8422, 0.6144], ["O", 0.7833, 0.1962, 0.9617], ["O", 0.78, 0.1434, 0.6164], ["O", 0.1135, 0.6579, 0.6633], ["O", 0.8829, 0.647, 0.6144], ["P", 0.5239, 0.6877, 0.626], ["O", 0.3001, 0.087, 0.788], ["O", 0.676, 0.5762, 0.7075], ["O", 0.2434, 0.7875, 0.8709], ["O", 0.376, 0.6704, 0.6152], ["Y", 0.2098, 0.0726, 0.6934], ["N", 0.15, 0.8177, 0.962], ["O", 0.1169, 0.0302, 0.8765], ["P", 0.7035, 0.0398, 0.707], ["O", 0.039, 0.9027, 0.8272], ["Y", 0.706, 0.9309, 0.8231], ["Y", 0.4364, 0.9527, 0.8978], ["O", 0.2797, 0.2906, 0.7025], ["O", 0.0939, 0.818, 0.7003], ["O", 0.3155, 0.2773, 0.8769], ["P", 0.9493, 0.5381, 0.8112], ["O", 0.0695, 0.5504, 0.9608], ["O", 0.3176, 0.5333, 0.6934], ["O", 0.9918, 0.4319, 0.826], ["O", 0.5242, 0.5567, 0.6145], ["N", 0.3369, 0.7285, 0.9646], ["N", 0.8707, 0.7388, 0.9618], ["O", 0.6009, 0.4985, 0.9676], ["N", 0.0572, 0.0024, 0.96], ["N", 0.6966, 0.0094, 0.7385], ["O", 0.1598, 0.093, 0.6503], ["O", 0.985, 0.7938, 0.6567], ["O", 0.6469, 0.2711, 0.8605], ["P", 0.209, 0.9875, 0.7674], ["O", 0.7994, 0.3958, 0.8023], ["P", 0.6389, 0.1594, 0.9506], ["O", 0.521, 0.028, 0.9639], ["O", 0.4245, 0.1375, 0.6781], ["P", 0.9886, 0.2578, 0.6923], ["P", 0.7142, 0.179, 0.8598], ["O", 0.1823, 0.6506, 0.7368], ["P", 0.577, 0.1892, 0.6817], ["N", 0.7715, 0.1694, 0.8287], ["P", 0.6545, 0.1753, 0.6245], ["P", 0.6182, 0.4212, 0.9436], ["P", 0.9657, 0.9158, 0.8026], ["P", 0.2451, 0.1371, 0.8912], ["O", 0.5516, 0.6937, 0.8141], ["O", 0.0013, 0.3553, 0.6682], ["O", 0.5178, 0.0484, 0.6144], ["O", 0.8374, 0.2484, 0.8797], ["P", 0.2797, 0.754, 0.7582], ["O", 0.6802, 0.5873, 0.8347], ["O", 0.609, 0.021, 0.8646], ["O", 0.5968, 0.7926, 0.9643], ["N", 0.0624, 0.1706, 0.609], ["O", 0.8124, 0.4734, 0.7324], ["O", 0.339, 0.0809, 0.9001], ["Y", 0.5593, 0.6899, 0.7011], ["P", 0.8638, 0.2976, 0.8101], ["P", 0.0263, 0.7071, 0.6789], ["O", 0.5104, 0.3805, 0.9216], ["O", 0.4258, 0.866, 0.7449], ["P", 0.1799, 0.6523, 0.8895], ["O", 0.5944, 0.9196, 0.7853], ["N", 0.6959, 0.9325, 0.6851], ["P", 0.1793, 0.1575, 0.9517], ["O", 0.7984, 0.633, 0.8792], ["O", 0.2188, 0.8457, 0.7686], ["O", 0.6235, 0.1581, 0.92], ["O", 0.0424, 0.915, 0.7749], ["O", 0.9436, 0.6327, 0.8316], ["P", 0.0149, 0.8368, 0.9483], ["O", 0.0518, 0.4916, 0.6157], ["P", 0.1865, 0.6986, 0.9507], ["O", 0.6033, 0.5428, 0.7852], ["O", 0.2435, 0.352, 0.6415], ["O", 0.2392, 0.5566, 0.8841], ["P", 0.0422, 0.2153, 0.7921]]}, "structure_after_r2scan": {"lattice_angstrom": [[9.567, 5.524, 0.0], [-9.567, 5.524, 0.0], [0.0, 0.0, 48.594]], "sites_fractional": [["Ga", 0.0071, 0.4984, 0.5791], ["Ga", 0.1643, 0.8367, 0.5762], ["Ga", 0.0055, 0.0154, 0.5803], ["Ga", 0.1507, 0.3112, 0.5782], ["Ga", 0.3347, 0.6644, 0.577], ["Ga", 0.334, 0.173, 0.5765], ["Ga", 0.4988, 0.5005, 0.5778], ["Ga", 0.669, 0.8344, 0.5792], ["Ga", 0.5, 0.0013, 0.5762], ["Ga", 0.6709, 0.3356, 0.5763], ["Ga", 0.8354, 0.6643, 0.5752], ["Ga", 0.8285, 0.1654, 0.5768], ["N", 0.1698, 0.67, 0.5654], ["N", 0.3332, 0.0024, 0.565], ["N", 0.1704, 0.1633, 0.5609], ["N", 0.3243, 0.4903, 0.5657], ["N", 0.5002, 0.8332, 0.5645], ["N", 0.5045, 0.3381, 0.5644], ["N", 0.6686, 0.6672, 0.5644], ["N", 0.8329, 0.0005, 0.5654], ["N", 0.6651, 0.1653, 0.5625], ["N", 0.8413, 0.5011, 0.5639], ["N", 0.9985, 0.8385, 0.5642], ["N", 0.9958, 0.3296, 0.5642], ["Ga", 0.1668, 0.6668, 0.5244], ["Ga", 0.3333, 0.0009, 0.5241], ["Ga", 0.1667, 0.1659, 0.5227], ["Ga", 0.3313, 0.4972, 0.5248], ["Ga", 0.5006, 0.8336, 0.5242], ["Ga", 0.5004, 0.3342, 0.5241], ["Ga", 0.667, 0.6672, 0.5242], ["Ga", 0.8339, 0.9999, 0.5248], ["Ga", 0.667, 0.1666, 0.5232], ["Ga", 0.8349, 0.5, 0.5239], ["Ga", 0.9998, 0.8354, 0.5242], ["Ga", 0.9996, 0.3328, 0.5241], ["N", 0.0, 0.5, 0.5108], ["N", 0.1667, 0.8333, 0.5108], ["N", 0.0, 0.0, 0.5108], ["N", 0.1667, 0.3333, 0.5108], ["N", 0.3333, 0.6667, 0.5108], ["N", 0.3333, 0.1667, 0.5108], ["N", 0.5, 0.5, 0.5108], ["N", 0.6667, 0.8333, 0.5108], ["N", 0.5, 0.0, 0.5108], ["N", 0.6667, 0.3333, 0.5108], ["N", 0.8333, 0.6667, 0.5108], ["N", 0.8333, 0.1667, 0.5108], ["Ga", 0.0, 0.5, 0.4705], ["Ga", 0.1667, 0.8333, 0.4705], ["Ga", 0.0, 0.0, 0.4705], ["Ga", 0.1667, 0.3333, 0.4705], ["Ga", 0.3333, 0.6667, 0.4705], ["Ga", 0.3333, 0.1667, 0.4705], ["Ga", 0.5, 0.5, 0.4705], ["Ga", 0.6667, 0.8333, 0.4705], ["Ga", 0.5, 0.0, 0.4705], ["Ga", 0.6667, 0.3333, 0.4705], ["Ga", 0.8333, 0.6667, 0.4705], ["Ga", 0.8333, 0.1667, 0.4705], ["N", 0.1667, 0.6667, 0.4573], ["N", 0.3333, 1.0, 0.4573], ["N", 0.1667, 0.1667, 0.4573], ["N", 0.3333, 0.5, 0.4573], ["N", 0.5, 0.8333, 0.4573], ["N", 0.5, 0.3333, 0.4573], ["N", 0.6667, 0.6667, 0.4573], ["N", 0.8333, 1.0, 0.4573], ["N", 0.6667, 0.1667, 0.4573], ["N", 0.8333, 0.5, 0.4573], ["N", 0.0, 0.8333, 0.4573], ["N", 1.0, 0.3333, 0.4573], ["Ga", 0.1667, 0.6667, 0.417], ["Ga", 0.3333, 1.0, 0.417], ["Ga", 0.1667, 0.1667, 0.417], ["Ga", 0.3333, 0.5, 0.417], ["Ga", 0.5, 0.8333, 0.417], ["Ga", 0.5, 0.3333, 0.417], ["Ga", 0.6667, 0.6667, 0.417], ["Ga", 0.8333, 1.0, 0.417], ["Ga", 0.6667, 0.1667, 0.417], ["Ga", 0.8333, 0.5, 0.417], ["Ga", 0.0, 0.8333, 0.417], ["Ga", 1.0, 0.3333, 0.417], ["N", 0.0, 0.5, 0.4039], ["N", 0.1667, 0.8333, 0.4039], ["N", 0.0, 0.0, 0.4039], ["N", 0.1667, 0.3333, 0.4039], ["N", 0.3333, 0.6667, 0.4039], ["N", 0.3333, 0.1667, 0.4039], ["N", 0.5, 0.5, 0.4039], ["N", 0.6667, 0.8333, 0.4039], ["N", 0.5, 0.0, 0.4039], ["N", 0.6667, 0.3333, 0.4039], ["N", 0.8333, 0.6667, 0.4039], ["N", 0.8333, 0.1667, 0.4039], ["Ga", 0.0, 0.5, 0.3636], ["Ga", 0.1667, 0.8333, 0.3636], ["Ga", 0.0, 0.0, 0.3636], ["Ga", 0.1667, 0.3333, 0.3636], ["Ga", 0.3333, 0.6667, 0.3636], ["Ga", 0.3333, 0.1667, 0.3636], ["Ga", 0.5, 0.5, 0.3636], ["Ga", 0.6667, 0.8333, 0.3636], ["Ga", 0.5, 0.0, 0.3636], ["Ga", 0.6667, 0.3333, 0.3636], ["Ga", 0.8333, 0.6667, 0.3636], ["Ga", 0.8333, 0.1667, 0.3636], ["N", 0.1667, 0.6667, 0.3504], ["N", 0.3333, 1.0, 0.3504], ["N", 0.1667, 0.1667, 0.3504], ["N", 0.3333, 0.5, 0.3504], ["N", 0.5, 0.8333, 0.3504], ["N", 0.5, 0.3333, 0.3504], ["N", 0.6667, 0.6667, 0.3504], ["N", 0.8333, 1.0, 0.3504], ["N", 0.6667, 0.1667, 0.3504], ["N", 0.8333, 0.5, 0.3504], ["N", 0.0, 0.8333, 0.3504], ["N", 1.0, 0.3333, 0.3504], ["H", 0.3333, 1.0, 0.3294], ["H", 0.1667, 0.1667, 0.3294], ["H", 0.3333, 0.5, 0.3294], ["H", 0.5, 0.8333, 0.3294], ["H", 0.6667, 0.6667, 0.3294], ["H", 0.6667, 0.1667, 0.3294], ["H", 0.8333, 0.5, 0.3294], ["H", 0.0, 0.8333, 0.3294], ["H", 1.0, 0.3333, 0.3294], ["Ga", 0.0064, 0.5071, 0.998], ["Ga", 0.163, 0.8328, 0.001], ["Ga", 0.9997, 0.9932, 0.9983], ["Ga", 0.1647, 0.3267, 0.9992], ["Ga", 0.3336, 0.6718, 0.0015], ["Ga", 0.3305, 0.1657, 0.0017], ["Ga", 0.5082, 0.5014, 0.0003], ["Ga", 0.66, 0.8272, 0.9999], ["Ga", 0.4975, 0.9976, 0.0024], ["Ga", 0.6628, 0.333, 0.0027], ["Ga", 0.836, 0.6747, 0.997], ["Ga", 0.8276, 0.1688, 0.9987], ["N", 0.1658, 0.667, 0.0148], ["N", 0.3322, 0.0, 0.0134], ["N", 0.1628, 0.1635, 0.0142], ["N", 0.3347, 0.4985, 0.0107], ["N", 0.5011, 0.8356, 0.0151], ["N", 0.4967, 0.3312, 0.0145], ["N", 0.6686, 0.6678, 0.0138], ["N", 0.8315, 0.0005, 0.0098], ["N", 0.6652, 0.1676, 0.0144], ["N", 0.8346, 0.5013, 0.0108], ["N", 0.001, 0.8351, 0.015], ["N", 0.9994, 0.3342, 0.0107], ["Ga", 0.1662, 0.6669, 0.0539], ["Ga", 0.3325, 0.9995, 0.0536], ["Ga", 0.1654, 0.1655, 0.0536], ["Ga", 0.3337, 0.4995, 0.0526], ["Ga", 0.5006, 0.8337, 0.0543], ["Ga", 0.4991, 0.333, 0.0542], ["Ga", 0.668, 0.6673, 0.0533], ["Ga", 0.8336, 0.9999, 0.0521], ["Ga", 0.6668, 0.1667, 0.0541], ["Ga", 0.8349, 0.5021, 0.0523], ["Ga", 0.0, 0.8338, 0.0537], ["Ga", 1.0, 0.334, 0.0523], ["N", 0.0, 0.5, 0.0666], ["N", 0.1667, 0.8333, 0.0666], ["N", 0.0, 0.0, 0.0666], ["N", 0.1667, 0.3333, 0.0666], ["N", 0.3333, 0.6667, 0.0666], ["N", 0.3333, 0.1667, 0.0666], ["N", 0.5, 0.5, 0.0666], ["N", 0.6667, 0.8333, 0.0666], ["N", 0.5, 0.0, 0.0666], ["N", 0.6667, 0.3333, 0.0666], ["N", 0.8333, 0.6667, 0.0666], ["N", 0.8333, 0.1667, 0.0666], ["Ga", 0.0, 0.5, 0.1069], ["Ga", 0.1667, 0.8333, 0.1069], ["Ga", 0.0, 0.0, 0.1069], ["Ga", 0.1667, 0.3333, 0.1069], ["Ga", 0.3333, 0.6667, 0.1069], ["Ga", 0.3333, 0.1667, 0.1069], ["Ga", 0.5, 0.5, 0.1069], ["Ga", 0.6667, 0.8333, 0.1069], ["Ga", 0.5, 0.0, 0.1069], ["Ga", 0.6667, 0.3333, 0.1069], ["Ga", 0.8333, 0.6667, 0.1069], ["Ga", 0.8333, 0.1667, 0.1069], ["N", 0.1667, 0.6667, 0.1201], ["N", 0.3333, 1.0, 0.1201], ["N", 0.1667, 0.1667, 0.1201], ["N", 0.3333, 0.5, 0.1201], ["N", 0.5, 0.8333, 0.1201], ["N", 0.5, 0.3333, 0.1201], ["N", 0.6667, 0.6667, 0.1201], ["N", 0.8333, 1.0, 0.1201], ["N", 0.6667, 0.1667, 0.1201], ["N", 0.8333, 0.5, 0.1201], ["N", 0.0, 0.8333, 0.1201], ["N", 1.0, 0.3333, 0.1201], ["Ga", 0.1667, 0.6667, 0.1603], ["Ga", 0.3333, 1.0, 0.1603], ["Ga", 0.1667, 0.1667, 0.1603], ["Ga", 0.3333, 0.5, 0.1603], ["Ga", 0.5, 0.8333, 0.1603], ["Ga", 0.5, 0.3333, 0.1603], ["Ga", 0.6667, 0.6667, 0.1603], ["Ga", 0.8333, 1.0, 0.1603], ["Ga", 0.6667, 0.1667, 0.1603], ["Ga", 0.8333, 0.5, 0.1603], ["Ga", 0.0, 0.8333, 0.1603], ["Ga", 1.0, 0.3333, 0.1603], ["N", 0.0, 0.5, 0.1735], ["N", 0.1667, 0.8333, 0.1735], ["N", 0.0, 0.0, 0.1735], ["N", 0.1667, 0.3333, 0.1735], ["N", 0.3333, 0.6667, 0.1735], ["N", 0.3333, 0.1667, 0.1735], ["N", 0.5, 0.5, 0.1735], ["N", 0.6667, 0.8333, 0.1735], ["N", 0.5, 0.0, 0.1735], ["N", 0.6667, 0.3333, 0.1735], ["N", 0.8333, 0.6667, 0.1735], ["N", 0.8333, 0.1667, 0.1735], ["Ga", 0.0, 0.5, 0.2138], ["Ga", 0.1667, 0.8333, 0.2138], ["Ga", 0.0, 0.0, 0.2138], ["Ga", 0.1667, 0.3333, 0.2138], ["Ga", 0.3333, 0.6667, 0.2138], ["Ga", 0.3333, 0.1667, 0.2138], ["Ga", 0.5, 0.5, 0.2138], ["Ga", 0.6667, 0.8333, 0.2138], ["Ga", 0.5, 0.0, 0.2138], ["Ga", 0.6667, 0.3333, 0.2138], ["Ga", 0.8333, 0.6667, 0.2138], ["Ga", 0.8333, 0.1667, 0.2138], ["N", 0.1667, 0.6667, 0.227], ["N", 0.3333, 1.0, 0.227], ["N", 0.1667, 0.1667, 0.227], ["N", 0.3333, 0.5, 0.227], ["N", 0.5, 0.8333, 0.227], ["N", 0.5, 0.3333, 0.227], ["N", 0.6667, 0.6667, 0.227], ["N", 0.8333, 1.0, 0.227], ["N", 0.6667, 0.1667, 0.227], ["N", 0.8333, 0.5, 0.227], ["N", 0.0, 0.8333, 0.227], ["N", 1.0, 0.3333, 0.227], ["H", 0.3333, 1.0, 0.2479], ["H", 0.1667, 0.1667, 0.2479], ["H", 0.3333, 0.5, 0.2479], ["H", 0.5, 0.8333, 0.2479], ["H", 0.6667, 0.6667, 0.2479], ["H", 0.6667, 0.1667, 0.2479], ["H", 0.8333, 0.5, 0.2479], ["H", 0.0, 0.8333, 0.2479], ["H", 1.0, 0.3333, 0.2479], ["Y", 0.2154, 0.5283, 0.6499], ["O", 0.2929, 0.6675, 0.7816], ["Y", 0.0204, 0.7972, 0.8701], ["N", 0.9384, 0.0505, 0.8027], ["O", 0.4861, 0.6599, 0.6573], ["N", 0.8686, 0.5659, 0.683], ["Y", 0.8221, 0.0013, 0.6448], ["Y", 0.7856, 0.4149, 0.8906], ["O", 0.5421, 0.7352, 0.7476], ["O", 0.5408, 0.5819, 0.875], ["O", 0.3202, 0.1842, 0.9634], ["N", 0.6712, 0.1855, 0.6574], ["O", 0.5781, 0.0881, 0.7044], ["O", 0.195, 0.1823, 0.9195], ["O", 0.2108, 0.0215, 0.7385], ["P", 0.6848, 0.6538, 0.8627], ["N", 0.1738, 0.3141, 0.7867], ["O", 0.7437, 0.8086, 0.8577], ["Y", 0.8744, 0.4423, 0.6435], ["O", 0.0061, 0.5727, 0.7857], ["O", 0.4126, 0.5788, 0.9362], ["P", 0.2477, 0.3977, 0.7132], ["N", 0.7879, 0.7933, 0.7989], ["O", 0.1451, 0.267, 0.9619], ["O", 0.023, 0.8308, 0.9174], ["N", 0.216, 0.7171, 0.919], ["N", 0.08, 0.3382, 0.7183], ["P", 0.9839, 0.7989, 0.6248], ["Y", 0.9782, 0.4411, 0.7486], ["P", 0.463, 0.7281, 0.9454], ["O", 0.8276, 0.1958, 0.707], ["P", 0.7475, 0.4926, 0.7059], ["O", 0.7583, 0.4717, 0.9321], ["N", 0.6919, 0.3226, 0.6139], ["Y", 0.3611, 0.4541, 0.899], ["P", 0.5598, 0.8783, 0.7561], ["O", 0.9278, 0.8956, 0.6174], ["N", 0.6469, 0.8273, 0.6183], ["P", 0.6538, 0.6462, 0.8057], ["O", 0.5058, 0.8301, 0.9217], ["O", 0.6417, 0.3403, 0.693], ["O", 0.3219, 0.2207, 0.6126], ["O", 0.3393, 0.4662, 0.7382], ["P", 0.1939, 0.2065, 0.6293], ["Y", 0.3772, 0.52, 0.781], ["O", 0.9792, 0.1288, 0.681], ["N", 0.907, 0.2556, 0.7837], ["O", 0.6078, 0.2808, 0.9628], ["O", 0.0088, 0.5705, 0.8862], ["O", 0.1311, 0.8453, 0.6146], ["O", 0.7789, 0.1901, 0.9615], ["O", 0.7762, 0.1406, 0.6161], ["O", 0.1014, 0.6543, 0.6626], ["O", 0.8793, 0.6486, 0.6147], ["P", 0.5169, 0.6822, 0.6265], ["O", 0.2852, 0.0794, 0.7894], ["O", 0.6619, 0.5648, 0.7086], ["O", 0.2298, 0.7733, 0.8706], ["O", 0.3691, 0.6645, 0.6156], ["Y", 0.2098, 0.0662, 0.6939], ["N", 0.1477, 0.8145, 0.9619], ["O", 0.0985, 0.0221, 0.8769], ["P", 0.6916, 0.0333, 0.7084], ["O", 0.0198, 0.8887, 0.8273], ["Y", 0.6896, 0.9183, 0.8235], ["Y", 0.4235, 0.9392, 0.8981], ["O", 0.2686, 0.2809, 0.7024], ["O", 0.0903, 0.8154, 0.7002], ["O", 0.3061, 0.2648, 0.8754], ["P", 0.9379, 0.5232, 0.8132], ["O", 0.0662, 0.5477, 0.9608], ["O", 0.303, 0.5229, 0.6926], ["O", 0.9753, 0.4122, 0.8273], ["O", 0.5198, 0.5531, 0.6148], ["N", 0.3334, 0.7232, 0.9644], ["N", 0.8671, 0.737, 0.962], ["O", 0.5949, 0.4945, 0.9671], ["N", 0.0553, 0.0001, 0.9597], ["N", 0.6793, 0.004, 0.74], ["O", 0.1577, 0.0932, 0.651], ["O", 0.9796, 0.7963, 0.6569], ["O", 0.6281, 0.2543, 0.8616], ["P", 0.1974, 0.98, 0.7684], ["O", 0.7838, 0.3855, 0.8047], ["P", 0.6344, 0.1549, 0.9506], ["O", 0.5173, 0.0241, 0.9642], ["O", 0.4209, 0.1345, 0.6768], ["P", 0.9768, 0.2535, 0.693], ["P", 0.6971, 0.1639, 0.8607], ["O", 0.165, 0.6433, 0.7378], ["P", 0.5724, 0.1843, 0.6814], ["N", 0.751, 0.1531, 0.8293], ["P", 0.6509, 0.1716, 0.6245], ["P", 0.613, 0.4167, 0.9433], ["P", 0.9509, 0.907, 0.8026], ["P", 0.2331, 0.1263, 0.89], ["O", 0.5372, 0.6799, 0.8137], ["O", 0.9906, 0.3568, 0.6701], ["O", 0.5149, 0.0448, 0.6142], ["O", 0.8231, 0.2362, 0.8797], ["P", 0.2628, 0.7444, 0.7594], ["O", 0.6753, 0.5803, 0.8333], ["O", 0.594, 0.006, 0.8657], ["O", 0.5877, 0.7741, 0.965], ["N", 0.0617, 0.1706, 0.6088], ["O", 0.8061, 0.4658, 0.7319], ["O", 0.3229, 0.0648, 0.8985], ["Y", 0.5433, 0.6767, 0.7026], ["P", 0.8437, 0.2822, 0.8111], ["P", 0.0179, 0.7059, 0.6788], ["O", 0.5044, 0.3718, 0.9214], ["O", 0.4079, 0.8579, 0.746], ["P", 0.1688, 0.6406, 0.8897], ["O", 0.5744, 0.9088, 0.7864], ["N", 0.6848, 0.9249, 0.6868], ["P", 0.1786, 0.1548, 0.9514], ["O", 0.7875, 0.6244, 0.8785], ["O", 0.2039, 0.8359, 0.7709], ["O", 0.6151, 0.1533, 0.9202], ["O", 0.0301, 0.9106, 0.7749], ["O", 0.9394, 0.62, 0.8339], ["P", 0.0107, 0.8327, 0.9483], ["O", 0.0438, 0.4865, 0.616], ["P", 0.1839, 0.695, 0.9506], ["O", 0.5921, 0.5341, 0.7841], ["O", 0.2381, 0.3508, 0.6418], ["O", 0.2268, 0.5438, 0.8843], ["P", 0.0223, 0.2046, 0.7908]]}, "definitions": "The barrier for holes is the channel's valence edge less the insulator's, and that for electrons is the insulator's conduction edge less the channel's. By our own rule, the glass's valence edge passes over one filled level for every 20 anions, which in oxides usually puts it 0.2 to 0.7 eV under the highest, and with nitrogen can put it further. Its conduction edge passes over up to as many empty levels that are spread over fewer than ten atoms.", "run_times": ["r²SCAN and HSE06 on the channel's crystal (4 atoms): 11 s on 16 vCPUs (Intel Xeon).", "melt, quench and vibrations of the glass with PET-MAD, 6 runs (111 atoms): 2,135 to 3,174 s each on 4 vCPUs (AMD EPYC).", "r²SCAN relaxation of the glass in the DFT code, 4 runs (111 atoms): 310 to 670 s each on 16 vCPUs (AMD EPYC, Intel Xeon).", "levels of the glass in the DFT code, once with HSE06 and twice with dielectric-dependent PBE0, 4 runs (111 atoms): 219 to 534 s each on 16 vCPUs (AMD EPYC, Intel Xeon).", "r²SCAN relaxation of the glass in the DFT code, with no result, 2 runs: 648 to 773 s each on 16 vCPUs (AMD EPYC).", "melt and quench of the insulator on the channel with PET-MAD, 10 runs (296 atoms): 713 to 2,652 s each on 16 vCPUs (AMD EPYC, Intel Xeon).", "r²SCAN relaxation of the stack in the DFT code, 10 runs (386 atoms): 620 to 1,582 s each on 16 vCPUs (AMD EPYC, Intel Xeon)."]}